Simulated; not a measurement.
{"formula": "C6H2Br2ClF", "space_group": "P2_1/c", "property": "spin–orbit splittings at the band edges", "method": {"name": "r²SCAN with spin–orbit coupling", "program": "dft", "known_error": "In our tests on 11 semiconductors with no atom heavier than tellurium, r²SCAN's split-off energies were typically 5% under the measured ones (in Carrier and Wei, arXiv:cond-mat/0403409), while its gaps are usually too narrow, and its spin splittings have had only one test against measurement (Sakano et al., arXiv:1205.3005)."}, "notes": ["The bands, and so the gap, were made self-consistent with spin–orbit coupling, with no atom moved.", "The crystal has an inversion, which with time reversal keeps every level twofold, so no band's spins are split.", "Coordinates of k are in the reciprocal axes of the conventional cell.", "The remaining notes are on the crystal's structure and ground state.", "In a crystal of molecules, the gap in r²SCAN+rVV10 was typically 35 to 45% narrower than by G₀W₀ in our tests."], "structure": {"cell": {"a": 3.827, "b": 13.329, "c": 14.256, "beta": 93.18}, "sites": [["C", "4e", 0.0683, 0.2149, 0.1629], ["C", "4e", 0.094, 0.2109, 0.5954], ["C", "4e", 0.1869, 0.2303, 0.2564], ["C", "4e", 0.2455, 0.1206, 0.6229], ["C", "4e", 0.3381, 0.1769, 0.7803], ["C", "4e", 0.3703, 0.1018, 0.714], ["H", "4e", 0.0021, 0.2228, 0.5231], ["H", "4e", 0.4899, 0.0304, 0.7323], ["Br", "4e", 0.125, 0.5902, 0.3753], ["Br", "4e", 0.4911, 0.6497, 0.5955], ["Cl", "4e", 0.1475, 0.1382, 0.3395], ["F", "4e", 0.2754, 0.0486, 0.5583]], "relaxed_in": "r²SCAN+rVV10", "starting_structure": "a measured one from the Crystallography Open Database"}, "values": {"r²SCAN_gap_without_the_coupling_eV": 3.85, "r²SCAN_gap_with_the_coupling_eV": 3.85, "valence_top_at": "near k = (0, 0, 0.17)", "conduction_bottom_at": "near k = (0.5, 0.5, −0.08)", "valence_spin_splitting_meV": 0, "valence_spin_splitting_coefficient_α_eV_Å": 0, "conduction_spin_splitting_meV": 0, "conduction_spin_splitting_coefficient_α_eV_Å": 0}, "ground_state": {"method": "r²SCAN+rVV10", "program": "dft", "energy_above_hull_meV_per_atom": 244, "magnetic_order": "none"}, "notes_on_the_results": {"notes": ["Without the coupling, neither edge is a threefold level that lies clear of the other bands, so no split-off energy is given."]}, "run_times": {"this_property": ["r²SCAN single point (48 atoms, 12 k-points): 15 s on 4 vCPUs (Intel Xeon).", "r²SCAN single point (48 atoms, 56 k-points): 23 s on 16 vCPUs (Intel Xeon).", "r²SCAN single point with band energies, 3 runs (48 atoms, 12 k-points): from 17 s (bands at 17 k-points) to 36 s (bands at 69 k-points) on 16 vCPUs (Intel Xeon), summing to 86 s.", "r²SCAN+SOC single point with band energies (48 atoms, 12 k-points, with a search for the band edges over many further k-points): 54 s on 16 vCPUs (Intel Xeon).", "Together these used 44 vCPU-minutes."]}}